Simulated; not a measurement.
{"formula": "Y5Bi4Sb", "space_group": "I4/m", "property": "band gap", "method": {"name": "HSE06, without phonons or spin–orbit coupling, but for the values that name the coupling", "program": "dft", "known_error": "In our tests HSE06 closed several narrow gaps, of up to 0.3 eV, and an optical one of 0.75 eV. A zero can also be false where the real crystal has a lower symmetry."}, "values": {"band_gap_eV": 0.0, "band_gap_with_spin_orbit_eV": 0.0}, "structure": {"cell": {"a": 9.913, "c": 6.274}, "sites": [["Y", "2a", 0, 0, 0], ["Y", "8h", 0.2035, 0.4008, 0], ["Bi", "8h", 0.0988, 0.6996, 0], ["Sb", "2b", 0, 0, 0.5]], "relaxed_in": "r²SCAN+rVV10", "starting_structure": "a calculated one from the Alexandria database"}, "ground_state": {"method": "r²SCAN+rVV10", "program": "dft", "energy_above_hull_meV_per_atom": 2, "band_gap_eV": 0.0, "band_gap_with_spin_orbit_eV": 0.0, "magnetic_order": "none"}, "notes_on_the_results": {"notes": ["When HSE06 is made self-consistent with spin–orbit coupling, there is still no gap.", "The remaining notes are on the crystal's structure and ground state.", "Spin–orbit coupling takes the ground state's density of states at the Fermi level from 0.12 to 0.15 per eV per atom."]}, "run_times": {"this_property": ["HSE06 single point with band energies (10 atoms, 45 k-points, bands at 5 k-points): 27 s on 16 vCPUs (AMD EPYC).", "r²SCAN+SOC single point with band energies (10 atoms, 96 k-points, with a search for the band edges over many further k-points): 16 s on 16 vCPUs (AMD EPYC).", "HSE06+SOC single point with band energies (10 atoms, 45 k-points, bands at 2 k-points): 1.7 min on 32 vCPUs (AMD EPYC).", "r²SCAN single point, 2 runs (10 atoms): 7 s (32 k-points) and 23 s (320 k-points) on 4 vCPUs (AMD EPYC).", "r²SCAN single point with band energies (10 atoms, 160 k-points, bands at 112 k-points): 12 s on 16 vCPUs (AMD EPYC).", "Together these used 71 vCPU-minutes."]}}